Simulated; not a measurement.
{"formula": "Ga2GeO5", "space_group": "Cmcm", "property": "point defect", "of": {"defect": "interstitial Ge"}, "method": {"name": "r²SCAN supercell at one k-point, searched from several starting structures in PBEsol, corrected for its size, and set against HSE06's band edges", "program": "VASP 6.6.1, with our DFT code for the band edges and the permittivity, and pydefect 0.10.1 for the correction"}, "notes": ["Charges from +4 to 0 were calculated, in a supercell of 80 atoms whose images lie 9.6 Å apart. There, at one mean-value k-point, away from Γ, VASP relaxed 19 defect structures with PBEsol, and then, with r²SCAN, the best at each charge that the defect held. A relaxation stops, often at its first step in the second functional, once it is predicted to gain under 4 meV more in the first or 8 meV in the second, and that gain is counted. One that runs out of steps may have up to 50 meV left. The size correction (after Kumagai and Oba) uses a static permittivity of 10 to 36 by axis.", "The remaining notes are on the crystal's structure and ground state.", "The gap in r²SCAN is typically 20 to 30% too narrow, by our tests."], "caution": "Some of these results are doubtful; see the notes after them.", "structure": {"cell": {"a": 3.65, "b": 9.767, "c": 9.594}, "sites": [["Ga", "8f", 0, 0.133, 0.0678], ["Ge", "4c", 0, 0.8149, 0.25], ["O", "4c", 0, 0.2566, 0.25], ["O", "8f", 0, 0.0549, 0.6157], ["O", "8f", 0, 0.3112, 0.589]], "relaxed_in": "r²SCAN", "starting_structure": "a calculated one from the Alexandria database"}, "values": {"host_band_gap_eV": 4.55, "stable_charges": [4, 2, 1, 0], "further_charges_may_be_stable": true, "transition_levels": [{"charges": "+4/+2", "above_valence_band_eV": 2.63, "below_conduction_band_eV": 1.92}, {"charges": "+2/+1", "above_valence_band_eV": 4.48, "below_conduction_band_eV": 0.07, "kind": "shallow donor"}, {"charges": "+1/0", "above_valence_band_eV": 4.53, "below_conduction_band_eV": 0.02, "kind": "shallow donor"}], "formation_energy_with_fermi_level_at_valence_band_top_eV": {"+4": -8.61, "+3": -5.54, "+2": -3.35, "+1": 1.13, "0": 5.66}, "formation_energy_with_fermi_level_in_mid_gap_eV": 0.48, "growth_for_these_energies": {"favours_the_defect": "most", "chemical_potentials_from_elements_at_0_K_eV": {"Ge": 0.0}, "in_equilibrium_with": ["the phases into which the crystal would decompose, in its place", "elemental Ge"]}, "opposite_growth": {"chemical_potentials_from_elements_at_0_K_eV": {"Ge": -3.25}, "in_equilibrium_with": ["the phases into which the crystal would decompose, in its place", "O₂ gas at 1000 K and 1 bar", "solid GeO₂ from the Materials Project"], "adds_to_formation_energy_eV": 3.25}, "capture_of_a_carrier": {"charge_before": 3, "captures": "electron", "zero_phonon_line_eV": 2.36, "relaxation_energy_eV": 1.45, "mean_phonon_energy_meV": 50, "huang_rhys_factor": 28.8, "classical_barrier_to_nonradiative_capture_eV": 0.14, "emission_peak_if_radiative_eV": 0.91, "emission_width_at_300_K_eV": 0.74}}, "ground_state": {"method": "r²SCAN", "program": "our DFT code", "energy_above_hull_meV_per_atom": 56, "magnetic_order": "none"}, "notes_on_the_results": {"notes": ["Aligned by the mean electrostatic potential, HSE06's valence-band top lies 0.78 eV below r²SCAN's, and its conduction-band bottom 0.33 eV above r²SCAN's, whose gap is 3.44 eV with the supercell's settings. Unless it is said below, a deep level stays put while those edges move, so its depth changes by that edge's shift.", "The level (+4/+2) takes more than one electron at once (negative U), and there the charge +3 lies 0.44 eV higher. The level (+2/+1) is shallow: no deeper state of its electron was found by a search that began in PBEsol, and a hydrogen-like model with a calculated band mass of 0.28 free-electron masses binds it by roughly 0.065 eV. The level (+1/0) is shallow: no deeper state of its electron was found by a search that began in PBEsol, and a hydrogen-like model with a calculated band mass of 0.28 free-electron masses binds it by roughly 0.016 eV.", "At a charge of +2, it has 7 O at 2.18 to 2.49 Å. At a charge of +4, it has 6 O at 1.96 Å.", "At a charge of 0 it or the atoms near it can rearrange, but the best such structure that was found misses being stable by 0.15 eV where it comes nearest: it has 2 O at 2.01 Å, and 2 O atoms have moved 0.6 to 0.7 Å away from it.", "These energies put the crystal 56 meV per atom above its competing phases of other formulas, so it is taken as level with them, which narrows the chemical potentials' range or fixes them.", "At a charge of +3 the defect can capture an electron from the conduction-band bottom, which frees 2.36 eV. The atoms then move, by 3.3 amu^½ Å in mass-weighted distance, and give 1.45 eV to phonons, so the emission peaks at 0.91 eV. Of that relaxation, 0.41 eV is the correction for the cell's size, mostly for the ions' polarisation beyond it. The motion and its forces are only those within the cell. By the forces that set off that motion, the phonons' mean energy is 50 meV, and so the Huang–Rhys factor is 29. That makes the band 0.64 eV wide at half its height in the cold, and 0.74 eV at 300 K. The two states' parabolas cross 0.14 eV up, which is the classical barrier to capture without light. Any error in HSE06's gap passes into these energies. This capture is at the level (+3/+2), 2.19 eV above the valence-band top and 2.36 eV below the conduction-band bottom. That isn't among the levels above, since the state at a charge of +3 misses being stable by 0.44 eV where it comes nearest. In that state, with one unpaired electron and 38% of the atoms' spin on one Ge, it has 7 O at 2.06 to 2.50 Å. Stiff modes rule the phonons' mean energy, so the Huang–Rhys factor is a lower bound. In our tests in GaN, this method's emission peaks were 0.15 to 0.9 eV too low.", "No run was made at a negative charge, since the search stops where PBEsol shows no level of the defect's own for more electrons, so such a state isn't ruled out. No search was made for a distortion that traps its electron on the host's atoms, and one so light is taken to stay free.", "O₂ is taken as no richer than at 1000 K and 1 bar, and all else is at 0 K. With the Fermi level less than 2.15 eV above the valence-band top its energy is below zero, so it would form until it had pushed the Fermi level back. No growth is in equilibrium with so unstable a crystal. Its own atoms' chemical potentials are on average 0.06 eV higher than those that are used, and one element's may be many times that, which would shift the formation energies, but not the levels.", "The size correction reaches 2.3 eV, so the energy at a charge of +4 is less sure. Each charge's spin was chosen at a k-point that splits degenerate levels, and in PBEsol unless another came close there, so a higher one may be the true one. Only its likeliest places were calculated, so a lower one may have been missed. Only the nearest neighbours are listed, so longer bonds may be left out. HSE06 often makes so wide a gap too narrow, by a few tenths of an eV or, in the widest, by over 2 eV, so levels may lie further from one edge or both than is given, and one just inside the true gap may be missed. The edges' error also passes into the formation energies of charged states, and of those with a shallow or localised carrier."], "on_the_method": {"known_error": "This sort of defect wasn't checked systematically, but donors' levels deeper than 0.1 eV were 0.4 eV from measured ones on average, and anion vacancies' 0.6 eV; formation energies were 0.5 eV off for Schottky and Frenkel pairs, nearly all in halides, and a like calculation of neutral oxygen vacancies was 0.8 eV off."}}, "run_times": {"this_property": ["Our DFT code, r²SCAN single point (16 atoms, 81 k-points): 7 s on 4 vCPUs (AMD EPYC).", "Our DFT code, HSE06 single point with band energies (16 atoms, 30 k-points, bands at 3 k-points): 43 s on 16 vCPUs (AMD EPYC).", "Our DFT code, r²SCAN single point with band energies (16 atoms, 108 k-points, bands at 4 k-points): 9 s on 4 vCPUs (AMD EPYC).", "Our DFT code, r²SCAN DFPT Γ-point phonons, permittivity and Born charges with their ground state (16 atoms, 81 k-points, further k-points of its own for the field's response): 37 s on 16 vCPUs (AMD EPYC).", "pydefect, finite-size charge corrections, 20 runs: 2 to 4 s each on 4 vCPUs (AMD EPYC), summing to 66 s.", "Its runs, timed or not, include those on the perfect crystal, and any on an element, but not those behind its hull of competing phases."]}}